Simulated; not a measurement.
{"formula": "Cs2NaUBr6", "space_group": "Fm-3m", "property": "electric field gradients and quadrupole couplings", "method": {"name": "r²SCAN+U (U = 1 eV on uranium)", "program": "dft", "known_error": "In our tests on 74 crystals, none a known magnet or with a U, 83 quadrupole couplings lay typically 10% from the measured ones, but small ones can be far off, and in four salts with nearly degenerate d orbitals Fe's Mössbauer splittings were mostly 1.6 to 3 times too large."}, "notes": ["The gradients are for atoms at rest. Vzz is the tensor's principal value of largest size. A coupling is the size of eQVzz/h, for the isotope's tabulated quadrupole moment Q (Stone, IAEA, INDC(NDS)-0833, 2021).", "Spin–orbit coupling is left out, which can move the gradients at and beside U. In our tests it moved some heavy elements' by next to nothing, and Bi's in Bi₂Se₃ by over half.", "The gradients are those of the magnetic state, whose order, uneven filling of the orbitals or slight distortion can give a site a gradient or an asymmetry that the structure's symmetry forbids. Where it makes a site's atoms differ, the largest is given. An NQR line leaves out the hyperfine field of that order, which would split it.", "The remaining notes are on the crystal's structure and ground state.", "The ground state's moments on uranium are the spins alone, without the orbital moments that spin–orbit coupling brings. The real moments on uranium, and their order, may be quite different, or they may vanish.", "In our tests on UO₂, CeO₂ and CeF₃, the gap in r²SCAN+U was about 1 to 3 eV too narrow (against the measured gaps in Chen and Kaltsoyannis, J. Phys. Chem. C 126, 11426, 2022; Lukens et al., Chemical Science, 2023; and Itoh et al., Journal of Luminescence, 2009).", "With spin–orbit coupling a gap in r²SCAN+U is usually too narrow, so it needn't be nearer the real one than the gap without.", "r²SCAN+U can choose the wrong magnetic order, or give one to a crystal that really has none."], "caution": "The crystal's structure or ground state is in some doubt; see the notes after the results.", "values": {"sites": {"Cs": {"Vzz_1e21_V_per_m2": 0.0}, "Na": {"Vzz_1e21_V_per_m2": 0.0}, "U": {"Vzz_1e21_V_per_m2": 0.0}, "Br": {"Vzz_1e21_V_per_m2": 6.24, "asymmetry": 0.0, "Vzz_axis": "along ⟨100⟩ (along its bonds to Na and U)", "isotope": "79Br", "quadrupole_coupling_size_MHz": 46.6, "highest_NQR_line_MHz": 23.3}}}, "structure": {"cell": {"a": 11.56}, "sites": [["Cs", "8c", 0.25, 0.25, 0.25], ["Na", "4a", 0, 0, 0], ["U", "4b", 0.5, 0.5, 0.5], ["Br", "24e", 0.2494, 0, 0]], "relaxed_in": "r²SCAN+U (U = 1 eV on uranium)", "starting_structure": "a calculated one from the Alexandria database"}, "ground_state": {"method": "r²SCAN+U", "program": "dft", "energy_above_hull_meV_per_atom": 2, "magnetic_order": "ferromagnetic", "kind_of_order_is_decided_in_this_method": false}, "notes_on_the_results": {"notes": ["Among the atoms of Br, Vzz lies along 3 different directions.", "By Löwdin's projections, Br's p orbital along the axis of Vzz holds 1.77 electrons, and the two across it 1.85 each on average. These counts move charge from anions to cations, so they compare only between sites with like neighbours, and to about 0.03 electron. In our tests an imbalance of under 0.2 electron followed the gradient poorly.", "The remaining notes are on the crystal's structure and ground state.", "The magnetic order is undecided, since the lowest states are too close to rank with confidence. The spins lie 8.2 Å or more apart and hardly couple, so they would be paramagnetic at all but the lowest temperatures.", "The gap depends on the order: in r²SCAN+U and on the same k-points, another state, with opposed spins and no net moment, has a gap that is 0.07 eV wider.", "The electrons with a U may settle in several states, and this is the lowest that a search found in this cell."]}, "run_times": {"this_property": ["r²SCAN+U single point with electric field gradients (10 atoms, 128 k-points, spin-polarised): 39 s on 4 vCPUs (Intel Xeon).", "r²SCAN+U single point (10 atoms, 128 k-points, spin-polarised): 45 s on 4 vCPUs (Intel Xeon).", "Together these used 5.6 vCPU-minutes."]}}